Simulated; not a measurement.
{"formula": "CsOs2O6", "space_group": "Fd-3m", "property": "relaxed structure and ground state", "method": {"name": "r²SCAN0", "program": "dft", "in_general": "The crystal is relaxed with density functional theory in a plane-wave PAW code, using r²SCAN0, a hybrid of r²SCAN with a quarter of exact exchange, with spin. DFT starts from a learned potential's guess (PET-MAD or PET-OMat) where that lies near the starting structure, and from the starting structure too where the guess goes far. A few collinear magnetic orders are tried wherever a moment survives, and the relaxation keeps the starting symmetry unless such an order lowers it. All this is at 0 K, for perfectly ordered crystals, without zero-point energy, spin–orbit coupling, a Hubbard U or long-range dispersion forces. Here r²SCAN relaxes each crystal first and searches its magnetic orders. r²SCAN0 then relaxes it again on a coarser k-mesh, and its energy is corrected to the usual mesh by the change that r²SCAN shows between the two. In HSE06, where we tested it, that leaves an error of about 2 meV per atom in an insulator, and up to 20 in a metal. Where both functionals give a crystal no moments and a gap of over 0.15 eV, and r²SCAN shows that the coarser mesh displaces its structure, that is corrected in the same way."}, "notes": ["r²SCAN0 began from r²SCAN's result, and ran on a coarser k-mesh. Its energy is corrected to the usual mesh by the change that r²SCAN shows between the two, which in a metal leaves it uncertain by 5 to 20 meV per atom."], "caution": "Some of these results are doubtful; see the notes after them.", "structure": {"origin_choice": 2, "cell": {"a": 10.099}, "sites": [["Cs", "8a", 0.125, 0.125, 0.125], ["Os", "16d", 0.5, 0.5, 0.5], ["O", "48f", 0.4356, 0.125, 0.125]], "relaxed_in": "r²SCAN0", "starting_structure": "a calculated one from the Materials Project", "before_relaxation": {"space_group": "Fd-3m", "origin_choice": 2, "cell": {"a": 10.191}, "sites": [["Cs", "8a", 0.125, 0.125, 0.125], ["Os", "16d", 0.5, 0.5, 0.5], ["O", "48f", 0.436, 0.125, 0.125]]}}, "values": {"volume_Å3_per_atom": 14.31, "density_g_per_cm3": 7.86, "formation_energy_eV_per_atom": -1.227, "band_gap_eV": 0.0, "magnetic_order": "antiferromagnetic", "net_spin_moment_μB_per_formula_unit": 0.0, "largest_atomic_spin_moment_μB": 1.07}, "notes_on_the_results": {"notes": ["Relaxed CsOs₂O₆: space group Fd-3m, 18 atoms in the primitive cell, 14.31 Å³ per atom, 7.86 g/cm³", "Neighbours: Cs has 18 O (6 at 3.14 and 12 at 3.62 Å). Os has 6 O at 1.90 Å [OsO₆ octahedron]. O has 2 Os at 1.90 Å (140° apart) and 3 Cs (1 at 3.14 and 2 at 3.62 Å). The shortest Os–Os distance is 3.57 Å.", "Formation energy: −1.227 eV per atom, from bcc Cs (space group Im-3m), hcp Os (space group P6_3/mmc) and O₂ molecules.", "Magnetism: undecided, since r²SCAN0 can't rank its best parallel and opposed orders. The results here are for the one that is antiferromagnetic, with no net moment. Spins are opposed in 2/3 of the Os–Os pairs at 3.57 Å. The spins form (210) layers 1.1 Å apart, two up and two down. The moments within atomic spheres, whose radii are about 0.4 of each atom's shortest bond and so grow with it, are Os ±1.07 μB. r²SCAN searched the magnetic orders from six collinear starts, and its best with opposed spins was then relaxed in r²SCAN0, as were parallel spins. In r²SCAN0 it lies 21 meV per Os below them, give or take 90 on these k-meshes, which is too little to rank them. The order that can't be ranked against this one has a net moment. In r²SCAN itself, the best order with opposed spins lies 52 meV per Os below parallel spins.", "This order shifts atoms by up to 0.04 Å, which is averaged out in the structure above.", "r²SCAN had relaxed the crystal to 14.55 Å³ per atom.", "Band gap (r²SCAN0): none, so it is a metal. The run keeps the crystal's symmetry, so it would miss a gap that needs orbitals or charges to order."]}, "run_times": {"this_calculation": ["r²SCAN single point, 11 runs: from 13 s (18 atoms, 4×4×4 k-mesh, light settings) to 63 s (36 atoms, 16 k-points, spin-polarised) on 4 vCPUs, summing to 5.6 min.", "r²SCAN single point, 7 runs (36 atoms, spin-polarised): from 7 s (32 k-points, light settings) to 54 s (245 k-points) on 16 vCPUs (AMD EPYC), summing to 4.0 min.", "r²SCAN relaxation, 5 runs (spin-polarised): from 8 s (18 atoms, 6×6×6 k-mesh, 4 steps) to 33 s (36 atoms, 72 k-points, 7 steps) on 16 vCPUs, summing to 87 s.", "r²SCAN+U single point, 16 runs (18 atoms): from 6 s (4×4×4 k-mesh, light settings) to 43 s (4×4×4 k-mesh, spin-polarised) on 4 vCPUs (Intel Xeon), summing to 5.0 min.", "r²SCAN+U single point, 4 runs (spin-polarised): from 7 s to 26 s (both of those: 18 atoms, 7×7×7 k-mesh) on 16 vCPUs, summing to 51 s.", "r²SCAN+U search for the lowest filling of the orbitals, 2 runs (18 atoms, 2×2×2 k-mesh, spin-polarised, light settings): 17 s to 2.0 min each on 4 vCPUs (Intel Xeon).", "r²SCAN0 single point, 4 runs (36 atoms, 16 k-points, spin-polarised): 6.8 to 17 min each on 32 vCPUs (AMD EPYC), summing to 44 min.", "r²SCAN0 single point, 2 runs (18 atoms, 32 k-points): 28 to 49 s each on 16 vCPUs.", "PBEsol+U single point, 10 runs (36 atoms, 4 k-points, spin-polarised): 11 to 30 s each on 4 vCPUs (Intel Xeon), summing to 3.7 min.", "PBEsol+U search for the lowest filling of the orbitals, 2 runs (36 atoms, 4 k-points, spin-polarised, light settings): 2.3 to 8.8 min each on 4 vCPUs (Intel Xeon).", "r²SCAN0 single point (36 atoms, 16 k-points, spin-polarised): 1.9 min on 32 vCPUs (AMD EPYC).", "r²SCAN0 relaxation, 2 runs (36 atoms, 16 k-points, spin-polarised, 5 steps): 22 to 32 min each on 32 vCPUs.", "Together these used 57 vCPU-hours."]}}